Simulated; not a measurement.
{"formula": "Y2CuInTe4", "space_group": "Cmcm", "property": "orbital make-up of the electronic states", "method": {"name": "r²SCAN+rVV10, with Löwdin's projections of the states", "program": "our DFT code", "known_error": "In our tests on 61 crystals, our DFT code and VASP agreed within 0.05 eV on a centre and 1 point on a share nine times in ten, but another choice of orbitals often changes a share by 10 to 60% of itself, and typically moves a centre by 0.1 eV, or by 0.3 for an early metal's d and 0.7 for a metal's p."}, "notes": ["Our DFT code projects the states on free atoms' orbitals, made orthogonal by Löwdin's method, and our own script averages over energy, so counts and shares are approximate.", "A shell's centre is the mean energy of the middle 80% of its filled states, over all its element's atoms, and its marks are the means around their 10% and 90% points. Its count includes its share of the bonds, so a formally empty shell has one too.", "Energies are from the valence-band top, and states are counted down to −12 eV, or −17 for Y 4d, In 5s, In 5p, Te 5s and Te 5p. A shell may have gaps between its marks, so its centre is a mean and needn't be a level. Weight in a distant band can pull a mark far out, and the centre too.", "The shares of the highest filled and the lowest empty state are means over any states that are degenerate with them. Those within 0.3 eV can differ, since a flatter band nearby can outweigh that state.", "The rest of the states lies in shells that aren't named, such as most elements' outer s, or in no orbital, as between the atoms. Most metals' empty p shells aren't projected on, so their neighbours' counts and shares take in part of that weight.", "The d shell of Y is wide enough to take in part of the neighbours' states, so its weight in the filled states can be too high.", "These states are calculated without spin–orbit coupling, which would split In 5p and Te 5p.", "The remaining notes are on the crystal's structure and ground state.", "r²SCAN+rVV10 puts Cu's and Ag's filled d levels too high, so such a compound's gap is typically 0.6 to 1.1 eV too narrow, and can close."], "values": {"filled_shells": {"Y 4d": {"electrons_per_atom": 1.9, "centre_eV": null, "lower_mark_eV": null, "upper_mark_eV": -1.3}, "Cu 3d": {"electrons_per_atom": 9.8, "centre_eV": -2.56, "lower_mark_eV": -3.7, "upper_mark_eV": -1.4}, "In 5s": {"electrons_per_atom": 1.9, "centre_eV": -3.61, "lower_mark_eV": -5.8, "upper_mark_eV": -0.7}, "In 5p": {"electrons_per_atom": 1.1, "centre_eV": null, "lower_mark_eV": null, "upper_mark_eV": -1.7}, "Te 5s": {"electrons_per_atom": 1.7, "centre_eV": -11.38, "lower_mark_eV": -11.9, "upper_mark_eV": -9.7}, "Te 5p": {"electrons_per_atom": 4.6, "centre_eV": -2.94, "lower_mark_eV": -4.8, "upper_mark_eV": -1.2}}, "shares_within_0.3_eV_of_the_valence_band_top_percent": {"Te 5p": 48, "In 5s": 22, "Y 4d": 12, "Cu 3d": 11, "Te 5s": 2, "In 5p": 1, "the rest": 4}, "shares_within_0.3_eV_of_the_conduction_band_bottom_percent": {"Y 4d": 77, "Te 5p": 12, "In 5p": 2, "In 5s": 1, "Te 5s": 1, "Cu 3d": 1, "the rest": 6}, "shares_of_the_highest_filled_state_percent": {"Te 5p": 50, "In 5s": 25, "Cu 3d": 10, "Y 4d": 7, "Te 5s": 3, "the rest": 6}, "shares_of_the_lowest_empty_state_percent": {"Y 4d": 83, "Te 5p": 7, "In 5p": 4, "Te 5s": 1, "Cu 3d": 1, "the rest": 4}}, "structure": {"cell": {"a": 4.31, "b": 14.752, "c": 15.129}, "sites": [["Y", "8f", 0, 0.3644, 0.0661], ["Cu", "4c", 0, 0.843, 0.25], ["In", "4c", 0, 0.1135, 0.25], ["Te", "4a", 0, 0, 0], ["Te", "4c", 0, 0.4439, 0.25], ["Te", "8f", 0, 0.2721, 0.6176]], "relaxed_in": "r²SCAN+rVV10", "starting_structure": "a calculated one from the Alexandria database"}, "ground_state": {"method": "r²SCAN+rVV10", "program": "our DFT code", "energy_above_hull_meV_per_atom": 62, "magnetic_order": "none"}, "notes_on_the_results": {"notes": ["Part of Y 4d lies far down, among the s bands, which pull its lower mark down to −9.5 eV, and can pull its centre too, which comes out at −3.31 eV, so neither is given as a value.", "Part of In 5p lies far down, among the s bands, which pull its lower mark down to −11.6 eV, and can pull its centre too, which comes out at −4.83 eV, so neither is given as a value."]}, "run_times": {"this_property": ["Our DFT code, r²SCAN+rVV10 single point with density of states (16 atoms, 147 k-points, 784-point k-mesh for the density of states): 89 s on 16 vCPUs (AMD EPYC)."]}}